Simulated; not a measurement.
{"formula": "Ca2LuRuO6", "space_group": "P2_1/c", "property": "orbital make-up of the electronic states", "method": {"name": "r²SCAN, with Löwdin's projections of the states", "program": "our DFT code", "known_error": "In our tests on 61 crystals, our DFT code and VASP agreed within 0.05 eV on a centre and 1 point on a share nine times in ten, but another choice of orbitals often changes a share by 10 to 60% of itself, and typically moves a centre by 0.1 eV, or by 0.3 for an early metal's d and 0.7 for a metal's p."}, "notes": ["Our DFT code projects the states on free atoms' orbitals, made orthogonal by Löwdin's method, and our own script averages over energy, so counts and shares are approximate.", "A shell's centre is the mean energy of the middle 80% of its filled states, over all its element's atoms, and its marks are the means around their 10% and 90% points. Its count includes its share of the bonds, so a formally empty shell has one too.", "What a shell has below the lowest energy that is counted, as in the 2s bands of N, O and F, is left out, so its count can be short.", "Energies are from the valence-band top, and states are counted down to −12 eV. A shell may have gaps between its marks, so its centre is a mean and needn't be a level. Weight in a distant band can pull a mark far out, and the centre too.", "The shares of the highest filled and the lowest empty state are means over any states that are degenerate with them. Those within 0.3 eV can differ, since a flatter band nearby can outweigh that state.", "The rest of the states lies in shells that aren't named, such as most elements' outer s, or in no orbital, as between the atoms. Most metals' empty p shells aren't projected on, so their neighbours' counts and shares take in part of that weight.", "The empty d shell of Ca is projected on for the shares, and not for the counts.", "The d shells of Ca and Lu are wide enough to take in part of the neighbours' states, so their weight in the filled states can be too high.", "r²SCAN puts Lu's filled 4f levels too high, so their centre is too shallow, and their share of the highest filled states can be too high.", "These states are calculated without spin–orbit coupling, which would split Lu 4f.", "The remaining notes are on the crystal's structure and ground state.", "r²SCAN can choose the wrong magnetic order, or give one to a crystal that really has none."], "caution": "The crystal's structure or ground state is in some doubt; see the notes after the results.", "structure": {"cell": {"a": 5.507, "b": 5.71, "c": 9.599, "beta": 124.59}, "sites": [["Ca", "4e", 0.2649, 0.056, 0.7494], ["Lu", "2a", 0, 0, 0], ["Ru", "2d", 0.5, 0, 0.5], ["O", "4e", 0.1609, 0.0386, 0.2651], ["O", "4e", 0.2659, 0.6888, 0.0523], ["O", "4e", 0.3746, 0.2156, 0.0578]], "relaxed_in": "r²SCAN", "starting_structure": "a calculated one from the Open Quantum Materials Database"}, "values": {"filled_shells": {"Lu 5d": {"electrons_per_atom": 1.3, "centre_eV": -3.21, "lower_mark_eV": -5.4, "upper_mark_eV": -1.4}, "Lu 4f": {"electrons_per_atom": 14.0, "centre_eV": -2.11, "lower_mark_eV": -2.6, "upper_mark_eV": -1.5}, "Ru 4d": {"electrons_per_atom": 5.5, "centre_eV": -4.17, "lower_mark_eV": -5.7, "upper_mark_eV": -0.3}, "O 2p": {"electrons_per_atom": 5.0, "centre_eV": -2.64, "lower_mark_eV": -5.1, "upper_mark_eV": -0.9}}, "shares_within_0.3_eV_of_the_valence_band_top_percent": {"O 2p": 56, "Ru 4d": 35, "Lu 4f": 3, "Ca 3d": 2, "Lu 5d": 1, "the rest": 3}, "shares_within_0.3_eV_of_the_conduction_band_bottom_percent": {"Ru 4d": 67, "O 2p": 22, "Lu 5d": 7, "Ca 3d": 2, "the rest": 2}, "shares_of_the_highest_filled_state_percent": {"O 2p": 58, "Ru 4d": 37, "Ca 3d": 2, "Lu 5d": 1, "the rest": 2}, "shares_of_the_lowest_empty_state_percent": {"Ru 4d": 70, "O 2p": 16, "Lu 5d": 10, "Ca 3d": 2, "the rest": 2}}, "ground_state": {"method": "r²SCAN", "program": "our DFT code", "energy_above_hull_meV_per_atom": 0, "magnetic_order": "antiferromagnetic"}, "notes_on_the_results": {"notes": ["The remaining notes are on the crystal's structure and ground state.", "Learned potentials relaxed some other structures of this formula and put them higher, and DFT didn't calculate them, so one may still be lower.", "Without a U, the gap in r²SCAN of a compound with moments on an open d shell can be several times too narrow.", "The ground state leaves out spin–orbit coupling, which is strong on Ru, and can change or remove the moments, and with them the order and any gap."]}, "run_times": {"this_property": ["Our DFT code, r²SCAN single point with density of states, 2 runs (20 atoms, 100 k-points, 700-point k-mesh for the density of states, spin-polarised): 2.3 to 2.7 min each on 16 vCPUs (AMD EPYC).", "Of these, the runs added for the analysis of the shells (methods run: r²SCAN) used 37 vCPU-minutes.", "Of these, the runs added for the analysis of the band edges (methods run: r²SCAN) used 43 vCPU-minutes.", "A calculation may also rest on runs that weren't added for it."]}}